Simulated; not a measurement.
{"formula": "La6As2TeSe3", "space_group": "C2/m", "property": "plasma frequency and Fermi velocity", "method": {"name": "r²SCAN+rVV10", "program": "The DFT code and BoltzTraP2 26.3.1", "known_error": "In our tests on 28 metals, its plasma frequencies missed the measured ones by 13% in the median and were mostly too high, most of all in the magnets Fe and FeSn, at 1.7 and 2.6 times the measured."}, "notes": ["BoltzTraP2 interpolated the bands from 10969 irreducible k-points. The sums over the Fermi surface are at 300 K, without spin–orbit coupling. The plasma frequency is Drude's, unscreened. All electrons are taken to have one mean free path λ, which isn't calculated. Correlations that make electrons heavier are left out."], "structure": {"cell": {"a": 19.01, "b": 4.363, "c": 8.751, "beta": 102.92}, "sites": [["La", "4i", 0.1694, 0, 0.5787], ["La", "4i", 0.1729, 0, 0.0947], ["La", "4i", 0.4962, 0, 0.7336], ["As", "4i", 0.333, 0, 0.6667], ["Te", "2a", 0, 0, 0], ["Se", "2c", 0, 0, 0.5], ["Se", "4i", 0.3365, 0, 0.167]], "relaxed_in": "r²SCAN+rVV10", "starting_structure": "a calculated one from the Alexandria database"}, "values": {"plasma_frequency_eV": 3.52, "rms_fermi_velocity_1e5_m_per_s": 5.63, "resistivity_times_mean_free_path_1e-16_ohm_m2": 23.5, "lowest_plasma_frequency_eV": 3.17, "highest_plasma_frequency_eV": 3.84, "resistivity_times_mean_free_path_along_best_axis_1e-16_ohm_m2": 20.4, "resistivity_times_mean_free_path_along_worst_axis_1e-16_ohm_m2": 27.5}, "ground_state": {"method": "r²SCAN+rVV10", "program": "dft", "energy_above_hull_meV_per_atom": 17, "magnetic_order": "none"}, "notes_on_the_results": {"notes": ["The plasma frequency is 3.84 eV along b, 3.51 at 27° from [10−1] and 3.17 at 14° from [101], with a root mean square of 3.52. On their own k-mesh, these sums have 0.44 states per eV and atom at the Fermi level.", "The resistivity times λ is 20.4 × 10⁻¹⁶ Ω m² along b, 23.7 at 24° from [10−1] and 27.5 at 17° from [101], with a harmonic mean of 23.5."]}, "run_times": {"this_property": ["r²SCAN+rVV10 single point with band energies, 19 runs (12 atoms, 144 k-points): from 22 s (bands at 69 k-points) to 2.4 min (bands at 1,567 k-points) on 16 vCPUs (AMD EPYC), summing to 26 min.", "BoltzTraP2, band interpolation and Boltzmann transport, 4 runs (12 atoms, 6 bands): from 4 s (69 irreducible k-points) to 9 s (1,171 irreducible k-points) on 4 vCPUs (AMD EPYC), summing to 23 s.", "BoltzTraP2, band interpolation and Boltzmann transport, 2 runs (12 atoms, 6 bands): 42 s (4,057 irreducible k-points) and 6.4 min (10,969 irreducible k-points) on 32 vCPUs (AMD EPYC).", "Together these used 11 vCPU-hours."]}}